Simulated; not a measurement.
{"material": "amorphous Ti₂Y₂O₇ on GaN", "family": "amorphous insulators on GaN and silicon carbide", "design": {"channel": "GaN", "host": "Y", "guest": "Ti", "share": 0.5, "nitrogen": 0}, "what": "one cell of amorphous Ti₂Y₂O₇", "formula": "Ti18Y18O63", "method": "Quenched from the melt with the learned potential PET-MAD, which also gave the vibrations, and relaxed with its cell in r²SCAN (our DFT code). The gap with vibrations is from one snapshot, so its difference from the gap at rest is noisy. A gap is at Γ. It passes over one filled level for every 20 anions, and up to as many empty ones that are spread over fewer than ten atoms. The optical permittivity is from r²SCAN in VASP.", "check_against_measurements": {"summary": "Barriers for holes were compared with 18 photoemission values from three groups, mostly of simple oxides on GaN. A change of insulator within one group's values was 0.63 eV off, against 1.03 eV for predicting no change, but among the metal oxides alone it was hardly better than predicting no change. Barriers for electrons failed the same check (1.6 eV off, no better than no change), and oxynitrides, the interface's own dipole and the other properties are unchecked.", "properties": {"barrier for holes": {"bar": "missed, with an error in a change of 0.63 eV, where 0.5 was allowed and predicting no change gives 1.03", "least_change_taken_as_resolved": "0.65 eV"}}, "failed": {"barrier for electrons": "an error in a change of 1.63 eV, against a bar of 0.50 and 1.60 for predicting no change"}}, "known_limit": "Against 12 measured cases on GaN and SiC, ten of this method's conduction edges were within about 0.8 eV, as often high as low. MgO's was about 3 eV too low, and that of an oxide of Al and Ti 1.5 eV too high. So a change in the barrier for electrons between insulators was no better than predicting none.", "caveats": ["By our own rule, a cell is partly crystallised if its cations' strongest Bragg peak is over half a perfect crystal's. Glassy ones have 0.15 to 0.4 of it, and some lie between.", "The hybrid's gaps of these glasses can miss those of real films by about 2 eV either way. Silica's is 9.9 eV against a measured 8.9 (Afanas'ev and Stesmans, 2000), and MgO's barriers on GaN are 2.3 eV for holes and 0.1 for electrons, against a measured 1.2 and 2.8 (Supardan and colleagues, 2019)."], "quench_ps": 14.7, "partly_crystallised": false, "density_g_cm3": 4.313, "optical_permittivity_zz": 4.212, "gap_ev": {"r2scan": 3.698, "hse06": 4.913, "dielectric_dependent_pbe0": 5.559, "dielectric_dependent_pbe0_with_vibrations": 5.307}, "cations": {"Ti": {"anions_around": 5.222, "median_bond_angstrom": 1.916}, "Y": {"anions_around": 6.833, "median_bond_angstrom": 2.319}}, "largest_force_left_ev_angstrom": 0.043, "structure_from_learned_potential": {"lattice_angstrom": [[11.016, 0.0, 0.0], [0.0, 11.016, 0.0], [0.0, 0.0, 11.016]], "sites_fractional": [["O", 0.7142, 0.8898, 0.4954], ["Ti", 0.6906, 0.4013, 0.8381], ["Ti", 0.428, 0.8811, 0.0364], ["Ti", 0.9534, 0.4543, 0.1237], ["O", 0.4196, 0.2758, 0.9244], ["O", 0.0111, 0.202, 0.6733], ["O", 0.6062, 0.4968, 0.9529], ["Ti", 0.2026, 0.5372, 0.1715], ["Ti", 0.6506, 0.9104, 0.6603], ["Y", 0.4662, 0.4082, 0.3101], ["O", 0.21, 0.5803, 0.8379], ["O", 0.2069, 0.9208, 0.5979], ["Ti", 0.0722, 0.3155, 0.5511], ["Y", 0.6087, 0.796, 0.3124], ["O", 0.6943, 0.1646, 0.0641], ["O", 0.5971, 0.4269, 0.4687], ["O", 0.2009, 0.6581, 0.5962], ["O", 0.2989, 0.5257, 0.316], ["Y", 0.421, 0.5615, 0.8787], ["O", 0.3112, 0.4793, 0.0671], ["Y", 0.1804, 0.7378, 0.9581], ["Ti", 0.6962, 0.5666, 0.0894], ["O", 0.5308, 0.6996, 0.4643], ["O", 0.805, 0.8727, 0.0866], ["O", 0.3473, 0.4393, 0.7144], ["Y", 0.9696, 0.5205, 0.8536], ["O", 0.1837, 0.4422, 0.5124], ["Y", 0.0794, 0.0136, 0.0623], ["O", 0.2454, 0.2157, 0.725], ["Ti", 0.8361, 0.756, 0.4939], ["O", 0.2557, 0.7598, 0.3947], ["O", 0.2644, 0.9165, 0.0778], ["Y", 0.6244, 0.5799, 0.6092], ["O", 0.9514, 0.3424, 0.4499], ["O", 0.6332, 0.4531, 0.2143], ["O", 0.3977, 0.7381, 0.9642], ["O", 0.2922, 0.0025, 0.3475], ["Ti", 0.2684, 0.8463, 0.245], ["O", 0.8502, 0.5538, 0.2054], ["O", 0.6229, 0.6918, 0.1428], ["O", 0.0145, 0.8354, 0.0057], ["O", 0.4815, 0.1556, 0.716], ["Y", 0.3114, 0.0162, 0.7437], ["O", 0.6819, 0.9931, 0.2924], ["O", 0.1941, 0.8657, 0.8117], ["O", 0.8647, 0.3954, 0.9838], ["Ti", 0.8426, 0.2257, 0.0351], ["O", 0.4173, 0.9869, 0.9054], ["O", 0.7053, 0.9713, 0.8148], ["Ti", 0.3933, 0.2872, 0.7656], ["O", 0.7887, 0.4911, 0.7509], ["O", 0.7343, 0.2379, 0.851], ["Y", 0.5783, 0.2457, 0.5534], ["O", 0.0005, 0.7058, 0.7873], ["O", 0.2164, 0.7037, 0.1578], ["O", 0.9563, 0.9376, 0.7498], ["O", 0.0665, 0.6045, 0.3203], ["O", 0.1504, 0.1926, 0.441], ["O", 0.1081, 0.3522, 0.9257], ["Ti", 0.1856, 0.5984, 0.4231], ["O", 0.4334, 0.8422, 0.2158], ["O", 0.1601, 0.1506, 0.1952], ["O", 0.8269, 0.7758, 0.3329], ["O", 0.7941, 0.5958, 0.4922], ["O", 0.1888, 0.1226, 0.9272], ["Y", 0.9562, 0.7436, 0.1805], ["Y", 0.7722, 0.4293, 0.3622], ["Y", 0.254, 0.2767, 0.0605], ["Y", 0.3782, 0.766, 0.5721], ["O", 0.7082, 0.0836, 0.6001], ["Ti", 0.0994, 0.2251, 0.8307], ["Y", 0.8522, 0.1079, 0.7436], ["O", 0.4676, 0.65, 0.7097], ["Ti", 0.7304, 0.0046, 0.1351], ["O", 0.415, 0.235, 0.4423], ["Ti", 0.203, 0.5154, 0.6843], ["O", 0.5827, 0.9638, 0.0611], ["Ti", 0.295, 0.1662, 0.3414], ["O", 0.9528, 0.1525, 0.9183], ["O", 0.0523, 0.5764, 0.0527], ["Ti", 0.0721, 0.8323, 0.7001], ["O", 0.5704, 0.3827, 0.723], ["O", 0.3722, 0.2576, 0.218], ["O", 0.9, 0.0962, 0.141], ["O", 0.7284, 0.7622, 0.6821], ["O", 0.0873, 0.894, 0.2487], ["O", 0.8684, 0.3175, 0.1921], ["Y", 0.5711, 0.1068, 0.9111], ["O", 0.0602, 0.4258, 0.6986], ["O", 0.1004, 0.3897, 0.1881], ["O", 0.9234, 0.0593, 0.4188], ["Y", 0.8426, 0.8091, 0.8855], ["Y", 0.9988, 0.2098, 0.294], ["Ti", 0.7615, 0.0586, 0.4318], ["O", 0.7194, 0.2165, 0.4062], ["O", 0.9905, 0.8087, 0.5353], ["O", 0.8181, 0.636, 0.9798], ["O", 0.487, 0.9154, 0.6508], ["Y", 0.1015, 0.9564, 0.4384]]}, "structure_after_r2scan": {"lattice_angstrom": [[10.802, -0.064, -0.083], [-0.064, 11.265, -0.027], [-0.083, -0.027, 10.98]], "sites_fractional": [["O", 0.7158, 0.8921, 0.4944], ["Ti", 0.6907, 0.4002, 0.8402], ["Ti", 0.427, 0.8843, 0.0336], ["Ti", 0.9548, 0.4536, 0.1223], ["O", 0.4228, 0.2652, 0.9284], ["O", 0.0077, 0.2102, 0.6751], ["O", 0.6049, 0.4943, 0.9527], ["Ti", 0.2081, 0.538, 0.1665], ["Ti", 0.6516, 0.91, 0.6573], ["Y", 0.4666, 0.4027, 0.3134], ["O", 0.2031, 0.5857, 0.8366], ["O", 0.2053, 0.9182, 0.5956], ["Ti", 0.0769, 0.3182, 0.5519], ["Y", 0.608, 0.7965, 0.3121], ["O", 0.6913, 0.1652, 0.0648], ["O", 0.6008, 0.4246, 0.4724], ["O", 0.2011, 0.6555, 0.592], ["O", 0.3049, 0.5254, 0.3137], ["Y", 0.4184, 0.5651, 0.8841], ["O", 0.3173, 0.477, 0.0646], ["Y", 0.1785, 0.7426, 0.9564], ["Ti", 0.6942, 0.5638, 0.0931], ["O", 0.5349, 0.7007, 0.4676], ["O", 0.8041, 0.8757, 0.0906], ["O", 0.3433, 0.4368, 0.7324], ["Y", 0.9727, 0.5255, 0.8515], ["O", 0.1928, 0.4414, 0.5127], ["Y", 0.0769, 0.0126, 0.0643], ["O", 0.2456, 0.2138, 0.7252], ["Ti", 0.8309, 0.7549, 0.4964], ["O", 0.26, 0.7567, 0.3928], ["O", 0.2606, 0.914, 0.0764], ["Y", 0.6247, 0.578, 0.6111], ["O", 0.9548, 0.3454, 0.4479], ["O", 0.6325, 0.4503, 0.2158], ["O", 0.3984, 0.742, 0.9629], ["O", 0.2888, 0.0012, 0.3484], ["Ti", 0.268, 0.8431, 0.2438], ["O", 0.8505, 0.5504, 0.2055], ["O", 0.6184, 0.6845, 0.1482], ["O", 0.0112, 0.8362, 0.005], ["O", 0.483, 0.1556, 0.7166], ["Y", 0.311, 0.0185, 0.738], ["O", 0.6795, 0.9931, 0.2921], ["O", 0.1961, 0.8669, 0.8097], ["O", 0.8639, 0.3985, 0.9805], ["Ti", 0.8398, 0.2286, 0.0325], ["O", 0.4133, 0.9863, 0.9026], ["O", 0.7062, 0.9708, 0.8127], ["Ti", 0.397, 0.2864, 0.7703], ["O", 0.7852, 0.4942, 0.7532], ["O", 0.7347, 0.2386, 0.8519], ["Y", 0.5814, 0.2447, 0.5556], ["O", 0.9958, 0.7112, 0.7886], ["O", 0.2244, 0.701, 0.1546], ["O", 0.957, 0.9412, 0.7493], ["O", 0.0692, 0.6031, 0.3167], ["O", 0.1524, 0.197, 0.4422], ["O", 0.1129, 0.3517, 0.9206], ["Ti", 0.1908, 0.5965, 0.4204], ["O", 0.4352, 0.8486, 0.2141], ["O", 0.1585, 0.15, 0.1979], ["O", 0.8219, 0.7711, 0.3329], ["O", 0.7962, 0.5958, 0.4943], ["O", 0.1886, 0.1234, 0.9327], ["Y", 0.9474, 0.74, 0.1763], ["Y", 0.7758, 0.4323, 0.3651], ["Y", 0.2558, 0.2767, 0.0628], ["Y", 0.3786, 0.7649, 0.5738], ["O", 0.7071, 0.0824, 0.5987], ["Ti", 0.1011, 0.2227, 0.8326], ["Y", 0.8523, 0.1073, 0.7447], ["O", 0.4642, 0.6456, 0.7094], ["Ti", 0.7329, 0.0078, 0.1366], ["O", 0.4169, 0.232, 0.445], ["Ti", 0.2044, 0.5174, 0.6831], ["O", 0.5836, 0.9653, 0.0575], ["Ti", 0.2939, 0.162, 0.3419], ["O", 0.9511, 0.1538, 0.9208], ["O", 0.053, 0.5764, 0.0511], ["Ti", 0.0693, 0.8347, 0.6997], ["O", 0.5686, 0.3782, 0.7234], ["O", 0.3737, 0.2547, 0.2211], ["O", 0.8983, 0.0989, 0.1417], ["O", 0.7283, 0.7636, 0.679], ["O", 0.0856, 0.8869, 0.2462], ["O", 0.8688, 0.3181, 0.188], ["Y", 0.5706, 0.1047, 0.9085], ["O", 0.0566, 0.435, 0.692], ["O", 0.1051, 0.3914, 0.1837], ["O", 0.9251, 0.0603, 0.4163], ["Y", 0.8388, 0.8101, 0.8862], ["Y", 0.9969, 0.2112, 0.2952], ["Ti", 0.7602, 0.0604, 0.4311], ["O", 0.7231, 0.2159, 0.406], ["O", 0.9881, 0.8085, 0.5343], ["O", 0.8155, 0.6422, 0.9871], ["O", 0.4851, 0.916, 0.6501], ["Y", 0.0977, 0.9514, 0.4343]]}, "run_times": ["r²SCAN and HSE06 on the channel's crystal in our DFT code (4 atoms): 11 s on 16 vCPUs (Intel Xeon).", "melt, quench and vibrations of the glass with PET-MAD, 6 runs (99 atoms): 2,020 to 2,360 s each on 4 vCPUs (AMD EPYC).", "r²SCAN relaxation of the glass in our DFT code, 6 runs (99 atoms): 101 to 805 s each on 16 vCPUs (AMD EPYC, Intel Xeon).", "levels of the glass in our DFT code, once with HSE06 and twice with dielectric-dependent PBE0, 6 runs (99 atoms): 215 to 1,195 s each on 16 vCPUs (AMD EPYC, Intel Xeon).", "melt and quench of the insulator on the channel with PET-MAD, 10 runs (287 atoms): 691 to 1,631 s each on 16 vCPUs (AMD EPYC, Intel Xeon).", "r²SCAN relaxation of the stack in our DFT code, 10 runs (377 atoms): 365 to 616 s each on 16 vCPUs (AMD EPYC, Intel Xeon)."]}